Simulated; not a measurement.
{"formula": "CrOCl", "space_group": "Pmmn", "property": "relaxed structure and ground state", "method": {"name": "BEEF-vdW", "program": "VASP 6.6.1", "in_general": "The crystal is relaxed with density functional theory in VASP, a plane-wave PAW code, using BEEF-vdW, a nonlocal van der Waals functional that was trained on molecules, solids and surfaces, with spin. DFT starts from a learned potential's guess (PET-MAD or PET-OMat) where that lies near the starting structure, and from the starting structure too where the guess goes far. A few collinear magnetic orders are tried wherever a moment survives, and the relaxation keeps the starting symmetry unless such an order lowers it. All this is at 0 K, for perfectly ordered crystals, without zero-point energy, spin–orbit coupling or a Hubbard U. VASP gives the energies, forces and stresses, and our own optimiser moves the atoms and the cell, with the stress corrected for the finite cutoff."}, "caution": "Some of these results are doubtful; see the notes after them.", "structure": {"origin_choice": 2, "cell": {"a": 3.238, "b": 3.901, "c": 8.158}, "sites": [["Cr", "2a", 0.25, 0.25, 0.1054], ["O", "2b", 0.25, 0.75, 0.0499], ["Cl", "2b", 0.25, 0.75, 0.6856]], "relaxed_in": "BEEF-vdW", "starting_structure": "a calculated one from the Materials Project", "before_relaxation": {"space_group": "Pmmn", "origin_choice": 2, "cell": {"a": 3.19, "b": 3.867, "c": 7.952}, "sites": [["Cr", "2a", 0.25, 0.25, 0.106], ["O", "2b", 0.25, 0.75, 0.0522], ["Cl", "2b", 0.25, 0.75, 0.6814]]}}, "values": {"volume_Å3_per_atom": 17.17, "density_g_per_cm3": 3.33, "formation_energy_eV_per_atom": -1.693, "band_gap_eV": 0.73, "least_direct_gap_eV": 0.86, "magnetic_order": "ferromagnetic", "net_spin_moment_μB_per_formula_unit": 3.0, "largest_atomic_spin_moment_μB": 2.48}, "notes_on_the_results": {"notes": ["Relaxed CrOCl: space group Pmmn, 6 atoms in the primitive cell, 17.17 Å³ per atom, 3.33 g/cm³", "Neighbours: Cr has 4 O (2 at 2.00 and 2 at 2.06 Å) and 2 Cl at 2.35 Å [CrO₄Cl₂ octahedron, angles 82 to 104°]. O has 4 Cr (2 at 2.00 and 2 at 2.06 Å). Cl has 2 Cr at 2.35 Å (87° apart). The shortest Cr–Cr distance is 3.06 Å.", "The strongest bonds, judged by their lengths, form layers, and the shortest contact between those is Cl–Cl at 3.95 Å.", "Formation energy: −1.693 eV per atom, from antiferromagnetic bcc Cr (space group Im-3m), O₂ molecules and Cl₂ molecules.", "Magnetism: undecided, since the lowest states are too close to rank with confidence. One has opposed spins and no net moment, and the results here are for another, which is ferromagnetic, with a net moment of 3.00 μB per formula unit (μ₀M = 0.679 T). The pairs that O bridges at over 140° are Cr–O–Cr at 3.90 Å (154°). The moments within atomic spheres, whose radii are about 0.4 of each atom's shortest bond and so grow with it, are Cr 2.48 μB.", "This is the lowest state found from ten collinear starts. On the structure relaxed from parallel spins, rougher runs with fewer k-points give the states these energies in meV per Cr, by the share of Cr–Cr pairs that are opposed: none at 3.06 Å, none at 3.90 Å and all at 6.91 Å, −0.3; parallel, 0; half at 3.06 Å, none at 3.90 Å and half at 6.91 Å, +4.4; all at 3.06 Å, none at 3.90 Å and none at 6.91 Å, +9.3; half at 3.06 Å, all at 3.90 Å and half at 6.91 Å, +36. With each relaxed and with the full k-points, the best other state lies within 0.1 meV per Cr of it. The gap depends on the order: in BEEF-vdW and on the same k-points, the other state, with opposed spins and no net moment, has a gap that is 0.06 eV wider. In the rougher runs, an opposed order at +4.4 meV per Cr has a gap in BEEF-vdW that is 0.52 eV wider than parallel spins'. The list leaves out further states, from +9.8 up.", "Band gap (BEEF-vdW): 0.73 eV, indirect, from the zone-boundary point k = (0, 0, 0.5) to a point near k = (0.32, 0, 0.47). Both edges belong to the majority spin. The least direct gap within one spin is 0.86 eV, at the zone-boundary point k = (0, 0, 0.5). Here k is in the reciprocal axes of the conventional cell."]}, "run_times": {"this_calculation": ["VASP, BEEF-vdW single point, 13 runs: from 24 s (6 atoms, 48 k-points, spin-polarised, light settings) to 1.9 min (12 atoms, 40 k-points, spin-polarised, light settings) on 16 vCPUs, summing to 13 min.", "VASP, BEEF-vdW single point, 2 runs (24 atoms, 32 k-points, spin-polarised, light settings): 4.8 to 5.5 min each on 32 vCPUs.", "The learned potential PET-OMat, finite-difference Hessian to precondition DFT's relaxation, 6 runs: from 9 s to 10 s (both of those: 6 atoms) on 4 vCPUs (AMD EPYC), summing to 55 s.", "VASP, BEEF-vdW relaxation, 6 runs (spin-polarised): from 4.0 min (6 atoms, 192 k-points, 3 steps) to 11 min (12 atoms, 96 k-points, 3 steps) on 16 vCPUs (AMD EPYC), summing to 35 min.", "VASP, BEEF-vdW single point with band energies (6 atoms, 192 k-points, bands at 265 k-points, spin-polarised): 3.5 min on 16 vCPUs (AMD EPYC).", "Together these used 19 vCPU-hours."]}}